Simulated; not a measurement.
{"formula": "Ag2BeGeS4", "space_group": "I-4", "property": "surface energy and band edges", "of": {"face": "(1 1 0)", "termination": "half a plane of AgBe, with S at 0.19 Å beneath it as cut"}, "method": {"name": "r²SCAN on a slab, with HSE06 for the band edges that are marked so", "program": "dft", "known_error": "In our tests on ten faces, ionisation energies were on average 0.4 eV off in HSE06 and 0.8 in r²SCAN, and up to 1.1 and 1.7 too low (MgO), and seven faces' affinities 0.3 and 0.4 eV off on average, and up to 0.9 and 1.2; the surface energy is untested."}, "notes": ["The cut leaves half of one plane on each side, and a face that ends in a whole plane can have very different values.", "The cut breaks 10.1 Ag–S (2.55 to 2.56 Å) and 5.1 Be–S (2.12 Å) bonds per nm², for the two new faces together.", "The slab is bare and stoichiometric. A learned potential (PET-OMat) chose its cut and starting positions, from which r²SCAN relaxed it, with its middle held. A reconstruction may have been missed.", "The remaining notes are on the crystal's structure and ground state.", "r²SCAN puts Cu's and Ag's filled d levels too high, so such a compound's gap is typically 0.6 to 1.1 eV too narrow, and can close."], "caution": "Some of these results are doubtful; see the notes after them.", "structure": {"cell": {"a": 5.67, "c": 9.837}, "sites": [["Ag", "2a", 0, 0, 0], ["Ag", "2c", 0, 0.5, 0.25], ["Be", "2b", 0, 0, 0.5], ["Ge", "2d", 0, 0.5, 0.75], ["S", "8g", 0.194, 0.2426, 0.6193]], "relaxed_in": "r²SCAN", "starting_structure": "a calculated one, made by putting other elements into a structure from the Materials Project or the Crystallography Open Database and relaxing it with the learned potential PET-OMat", "slab": {"atoms": 80, "thickness_A": 20.0, "surface_cell": {"a": 8.02, "b": 9.84, "gamma": 90.0}}}, "values": {"surface_energy_J_per_m2": 0.65, "ionisation_energy_eV": 5.98, "electron_affinity_eV": 4.01, "ionisation_energy_hse06_eV": 6.43, "electron_affinity_hse06_eV": 3.77, "gap_at_face_eV": 1.96, "tensile_surface_stress_averaged_over_directions_N_per_m": -0.1, "outer_atoms_move_out_from_slab_middle_A": {"Ag": -0.61, "Be": -0.93}}, "ground_state": {"method": "r²SCAN", "program": "dft", "energy_above_hull_meV_per_atom": 0, "magnetic_order": "none"}, "notes_on_the_results": {"notes": ["Relaxing moves Ag atoms by up to 1.1 Å, so the values are of a face that has rearranged, and may no longer end as it was cut.", "Another cut of this face, which the learned potential puts about as low or lower, wasn't calculated to the end or failed a check."]}, "run_times": {"this_property": ["The learned potential PET-OMat, first guess at the structure, which DFT may not use (8 atoms): 11 s on 4 vCPUs (Intel Xeon).", "The learned potential PET-OMat, screening and relaxations of candidate slabs, 4 runs (at most 128 atoms): from 72 s (1 face) to 6.8 min (14 faces) on 16 vCPUs (AMD EPYC), summing to 11 min.", "r²SCAN single point, 21 runs: from 15 s (48 atoms, 6 k-points, cell with vacuum) to 5.3 min (96 atoms, 30 k-points, cell with vacuum) on 16 vCPUs (AMD EPYC), summing to 27 min.", "r²SCAN single point, 8 runs: from 8 s (8 atoms, 72 k-points) to 50 s (48 atoms, 4 k-points, cell with vacuum) on 4 vCPUs (AMD EPYC), summing to 2.3 min.", "r²SCAN relaxation in a fixed cell, 4 runs (cell with vacuum): from 30 s (48 atoms, 4 k-points, 6 steps) to 75 s (80 atoms, 6 k-points, 7 steps) on 16 vCPUs (AMD EPYC), summing to 3.2 min.", "r²SCAN single point with band energies, 2 runs (80 atoms, cell with vacuum): 1.9 min (9 k-points, bands at 14 k-points) and 2.9 min (8 k-points, bands at 22 k-points) on 16 vCPUs (AMD EPYC).", "r²SCAN single point with band energies (8 atoms, 4×4×4 k-mesh, bands at 1 k-point): 5 s on 4 vCPUs (AMD EPYC).", "HSE06 single point with band energies (8 atoms, 4×4×4 k-mesh, bands at 2 k-points): 21 s on 16 vCPUs (AMD EPYC).", "HSE06 single point, 2 runs (48 atoms, cell with vacuum): 19 min (6 k-points) and 25 min (4 k-points) on 16 vCPUs (AMD EPYC).", "Together these used 24 vCPU-hours.", "These runs were for 7 cuts of its faces together."]}}